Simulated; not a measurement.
{"formula": "LaAuSb2", "space_group": "P4/nmm", "property": "the thermal expansion, the Grüneisen parameter, and the volume and bulk modulus when warm", "method": {"name": "quasi-harmonic phonons, starting from the crystal as relaxed in r²SCAN+rVV10", "program": "The DFT code; the learned potential PET-MAD; the learned potential PET-OMat", "settings": {"functional": "PBEsol", "axes": false}, "run_in": "PBEsol", "by_quantity": ["bulk modulus: PBEsol, Reuss's bound at 300 K, on the crystal relaxed again in that", "Grüneisen parameter: PBEsol, quasi-harmonic to first order, at 300 K, on the crystal relaxed again in that", "heat capacity: PBEsol, quasi-harmonic to first order, at constant pressure, with the electrons' part, if any, at 300 K, on the crystal relaxed again in that", "linear thermal expansion: PBEsol, quasi-harmonic to first order, at 300 K, on the crystal relaxed again in that; a mean over directions", "mean linear thermal expansion: PBEsol, quasi-harmonic to first order, on the crystal relaxed again in that; a mean over directions"], "in_general": "Phonons at a few wavevectors are calculated with the crystal pulled and pushed, after relaxing it in the chosen functional. Grüneisen's relation gives the expansion, at the volume of 0 K. Further anharmonicity and magnetic disorder are left out. For 50 simple crystals at 300 K, PBEsol and r²SCAN were typically 5–10% off measurement, and one time in ten a quarter off (Adachi, 2009; Corruccini and Gniewek, 1961; others). The DFT code gives the forces and stresses. Our own scripts take the compliance and the phonons by finite differences, and sum over the modes. Learned potentials, on structures that they relaxed, usually guide the choice of wavevectors and swelling.", "caveats": ["Learned potentials only chose its wavevectors and screened its stability.", "Here the full approximation takes each frequency as a straight line in the strain. In our test on seven cubic crystals, a fifth to a third of its rise over the first-order value came from that simplification.", "This first-order formula was chosen here over the full quasi-harmonic one because it matched measured expansions better, and this crystal may have been among those compared."]}, "notes": ["In DFT the crystal is stable at the wavevectors that were calculated, near the volume that zero-point motion gives it, and hasn't been tested elsewhere. The electrons are smeared by 0.25 eV, which can hide an instability that comes from states near the Fermi level. The crystal is stable throughout the zone in the learned potentials PET-MAD and PET-OMat, on structures that the potentials relaxed and DFT didn't. Left out are defects, melting and other changes of phase, and any anharmonicity beyond the modes' shift with strain."], "structure": {"origin_choice": 2, "cell": {"a": 4.436, "c": 10.594}, "sites": [["La", "2c", 0.25, 0.25, 0.2545], ["Au", "2a", 0.75, 0.25, 0], ["Sb", "2b", 0.75, 0.25, 0.5], ["Sb", "2c", 0.25, 0.25, 0.8319]], "relaxed_in": "r²SCAN+rVV10", "starting_structure": "a measured one from the Crystallography Open Database"}, "values": {"mean_linear_thermal_expansion_at_300_K_by_PBEsol_in_10⁻⁶/K": 15.3, "mean_linear_thermal_expansion_from_300_to_1000_K_by_PBEsol_in_10⁻⁶/K": 15.5, "mean_Grüneisen_parameter_at_300_K_by_PBEsol": 2.08, "thermal_pressure_coefficient_at_300_K_by_PBEsol_in_MPa/K": 3.35, "Reuss_bulk_modulus_at_300_K_by_PBEsol_in_GPa": "69.9 (and 74.0 at 0 K without vibrations)", "heat_capacity_at_constant_pressure_at_300_K_by_PBEsol_in_J/(K·mol_of_atoms)": 25.4, "volume_at_300_K_with_vibrations_by_PBEsol_in_Å³_per_atom": "25.66 (and 25.29 without them)", "mean_linear_thermal_expansion_at_300_K_in_the_full_quasi-harmonic_approximation_by_PBEsol_in_10⁻⁶/K": 16.9, "share_of_the_positive_part_of_the_expansion_at_300_K_that_modes_with_a_negative_Grüneisen_parameter_cancel_by_PBEsol_in_%": 0}, "notes_on_the_results": {"notes": ["Thermal expansion, quasi-harmonic to first order, in the DFT code with PBEsol, after relaxing the crystal again in that method, to 25.29 Å³ per atom. The phonons are frozen waves at one special wavevector, in a supercell of 32 atoms, with the crystal pulled and pushed by up to 0.8%. The wavevectors were chosen by the learned potentials PET-MAD and PET-OMat, which give 17.0 and 21.7 × 10⁻⁶/K for the mean coefficient, on structures that the potentials relaxed and DFT didn't. In our tests such a set typically missed a denser one's mean coefficient by 1%, and one time in ten by 4%.", "At 300 K the mean linear coefficient is 15.3 × 10⁻⁶/K. The mean coefficient is 13.3 at 100 K, 14.9 at 200 K, 15.4 at 400 K, 15.5 at 500 K, 15.5 at 700 K and 15.6 at 1000 K, and averages 15.5 from 300 to 1000 K. By 1300 K its mean length has changed by over 1.7%, beyond which this first-order theory isn't trusted. At face value, and if the crystal stays solid, it gives 15.6 at 1300 K. The modes and the stiffness are kept as at 0 K, so a real crystal's coefficient usually rises further when hot.", "At 300 K the coefficient is the mean Grüneisen parameter, 2.08, times the heat capacity, 1.62 J/(K cm³), over three times the bulk modulus, 73.1 GPa by Reuss's bound, all at the volume that zero-point motion gives at 0 K. The first two multiply to the thermal pressure coefficient, by which the pressure rises at fixed volume: 3.35 MPa/K. The full quasi-harmonic approximation, which lets the crystal soften as it swells, gives 16.9 × 10⁻⁶/K, which is no surer. Here the full approximation takes each frequency as a straight line in the strain. In our test on seven cubic crystals, a fifth to a third of its rise over the first-order value came from that simplification.", "The lowest third of the modes, at 50 cm⁻¹ on average and with 59% of their kinetic energy on Au, have a Grüneisen parameter of 2.48, and add 6.1 × 10⁻⁶/K to the mean coefficient. For the middle third (98 cm⁻¹, 58% on Sb) those are 1.93 and 4.7, and for the highest (135 cm⁻¹, 58% on Sb) 1.86 and 4.5. In our test, a finer set of wavevectors typically moved such a parameter by under 0.1, but by up to 0.4, and a frequency by up to 6%. No mode at these wavevectors has a negative Grüneisen parameter.", "Zero-point motion changes the static crystal's volume by +0.30%, and warming to 300 K by a further +1.13%, which makes 25.66 Å³ per atom. That takes the bulk modulus from the static crystal's 74.0 GPa to 69.9. The heat capacity at 300 K is 24.7 J/(K·mol of atoms) at constant volume, and 25.4 at constant pressure. Of each, 0.2 is the electrons'.", "The calculated modes' frequencies follow, in cm⁻¹ at the volume of 0 K, with each one's Grüneisen parameter under an even pressure in brackets. At q = (1/4, 1/4, 1/2): 28 (3.87), 34 (2.63), 45 (1.83), 50 (1.85), 59 (2.39), 59 (1.83), 61 (2.61), 69 (2.81), 82 (3.50), 85 (1.33), 85 (1.24), 90 (1.84), 106 (1.65), 108 (1.78), 112 (2.13), 115 (1.94), 115 (1.57), 120 (2.03), 122 (1.99), 127 (1.96), 139 (1.85), 146 (1.47), 152 (2.12), 156 (1.91). Here q is in the reciprocal axes of the conventional cell."], "on_the_method": {"caveats": ["The wavevectors were chosen by the learned potentials PET-MAD and PET-OMat, which give 17.0 and 21.7 × 10⁻⁶/K for the mean coefficient, on structures that the potentials relaxed and DFT didn't. In our tests such a set typically missed a denser one's mean coefficient by 1%, and one time in ten by 4%.", "For the middle third (98 cm⁻¹, 58% on Sb) those are 1.93 and 4.7, and for the highest (135 cm⁻¹, 58% on Sb) 1.86 and 4.5. In our test, a finer set of wavevectors typically moved such a parameter by under 0.1, but by up to 0.4, and a frequency by up to 6%."]}}, "run_times": {"this_calculation": ["PBEsol single point, 14 runs (8 atoms): from 7 s (75 k-points) to 26 s (432 k-points) on 4 vCPUs, summing to 3.6 min.", "PBEsol single point, 8 runs (32 atoms, 48 k-points): 34 to 60 s each on 16 vCPUs (AMD EPYC), summing to 6.1 min.", "PBEsol relaxation (8 atoms, 196 k-points, 5 steps): 17 s on 4 vCPUs (Intel Xeon).", "The learned potential PET-MAD, relaxation, and quasi-harmonic phonons in supercells (8-atom unit cell): 76 s on 4 vCPUs (AMD EPYC).", "The learned potential PET-OMat, relaxation, and quasi-harmonic phonons in supercells (8-atom unit cell): 62 s on 4 vCPUs (AMD EPYC).", "Together these used 2.0 vCPU-hours."]}}